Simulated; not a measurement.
{"formula": "Cu2MgMn4(PO4)6", "space_group": "P1", "property": "refractive index and optical absorption", "method": {"name": "r²SCAN+U by independent particles, moved to HSE06's gap, without excitons, local fields, phonons or spin–orbit coupling", "program": "dft", "known_error": "We have no test on magnets, and in our tests on 54 other crystals with direct gaps over 1.2 eV, it missed the refractive index measured below the gap by 3% on average."}, "notes": ["The onsets share the error of HSE06's gap. In our tests on 44 magnetic insulators of 3d metals, HSE06 missed the measured gap, mostly an edge of absorption, by 0.7 eV on average, and was usually too wide.", "Coordinates of k are in the reciprocal axes of the conventional cell.", "The remaining notes are on the crystal's structure and ground state.", "r²SCAN binds monovalent Cu in oxides too weakly against divalent Cu and the metal, by about 0.1 eV for each Cu atom in our test against measurement. So it makes Cu₂O unstable against CuO and Cu, though the real one is stable.", "r²SCAN+U can choose the wrong magnetic order, or give one to a crystal that really has none."], "caution": "Some of these results are doubtful; see the notes after them.", "values": {"refractive_index_at_long_wavelengths": 1.81, "electronic_permittivity": 3.28, "refractive_index_at_589_nm": 1.88, "refractive_index_at_589_nm_by_polarisation": {"at 33° from c": 1.79, "at 46° from a": 1.89, "at 19° from b": 1.95}, "birefringence_at_long_wavelengths": 0.146, "birefringence_at_589_nm": 0.166, "abbe_number": 13, "onset_of_direct_absorption_at_1_per_μm_eV": 2.98, "onset_above_band_gap_eV": 0.09, "onset_of_direct_absorption_at_10_per_μm_eV": 3.49, "direct_absorption_at_589_nm_per_μm": 0, "efficiency_of_an_ideal_solar_cell_0.5_μm_thick_by_direct_absorption_percent": 4.7}, "structure": {"cell": {"a": 8.131, "b": 8.13, "c": 8.66, "alpha": 112.26, "beta": 97.91, "gamma": 116.61}, "sites": [["Cu", "1a", 0.0017, -0.0049, 0.0039], ["Cu", "1a", 0.4923, 0.9973, 0.5113], ["Mg", "1a", 0.605, 0.8876, 0.1121], ["Mn", "1a", 0.1063, 0.6637, 0.8303], ["Mn", "1a", 0.3566, 0.2887, 0.6784], ["Mn", "1a", 0.6302, 0.694, 0.344], ["Mn", "1a", 0.8847, 0.3354, 0.1976], ["P", "1a", 0.0695, 0.787, 0.5405], ["P", "1a", 0.2213, 0.4399, 0.0264], ["P", "1a", 0.453, 0.1967, 0.2525], ["P", "1a", 0.53, 0.7657, 0.7527], ["P", "1a", 0.7565, 0.5493, 0.9849], ["P", "1a", 0.9214, 0.2021, 0.4798], ["O", "1a", 0.0746, 0.8156, 0.7275], ["O", "1a", 0.0805, 0.2958, 0.089], ["O", "1a", 0.0771, 0.5986, 0.4252], ["O", "1a", 0.0961, 0.2022, 0.5617], ["O", "1a", 0.1062, 0.5046, -0.0639], ["O", "1a", 0.2503, 0.0313, 0.1006], ["O", "1a", 0.2642, 0.9855, 0.5725], ["O", "1a", 0.2932, 0.3216, 0.9082], ["O", "1a", 0.3836, 0.7666, 0.8521], ["O", "1a", 0.3962, 0.6553, 0.196], ["O", "1a", 0.4614, 0.1674, 0.4177], ["O", "1a", 0.4927, 0.5446, 0.6686], ["O", "1a", 0.5031, 0.4192, 0.3026], ["O", "1a", 0.5261, 0.8304, 0.6092], ["O", "1a", 0.5961, 0.3434, 0.8106], ["O", "1a", 0.6054, 0.159, 0.179], ["O", "1a", 0.6856, 0.6822, 0.0952], ["O", "1a", 0.7302, 0.9284, 0.9188], ["O", "1a", 0.7144, 0.9928, 0.425], ["O", "1a", 0.8481, 0.4882, 0.1002], ["O", "1a", 0.8894, 0.7824, 0.4567], ["O", "1a", 0.9094, 0.6943, 0.9309], ["O", "1a", 0.9147, 0.1676, 0.2872], ["O", "1a", 0.9092, 0.3848, 0.5927]], "relaxed_in": "r²SCAN+U (U = 1.7 eV on Mn)", "starting_structure": "a calculated one from the Materials Project"}, "ground_state": {"method": "r²SCAN+U", "program": "dft", "energy_above_hull_meV_per_atom": 61, "magnetic_order": "ferrimagnetic"}, "notes_on_the_results": {"notes": ["Every transition is moved up by 1.77 eV, which makes the least direct gap 2.94 eV, as in HSE06. The band gap in HSE06 is 2.89 eV, and without phonons nothing is absorbed between the two.", "The transition across r²SCAN+U's least direct gap, at the zone-boundary point k = (0.5, −0.5, 0.5), is weak: its Kane energy 2|p|²/m is 0.01 eV, as a mean over polarisations. No transition at that point up to 3.0 eV higher has a mean Kane energy of 1 eV.", "Some polarisation reaches 1 per μm at 2.95 eV, and at 3.10 eV all of them do, a spread of 0.15 eV. The first polarisation lies at 28° from c and the last at 52° from a, 80° apart.", "Up to 10 eV, the mean ε₂, smoothed by 0.1 eV, has peaks of 1.5 at 4.5 eV and 1.9 at 7.0 eV.", "Sunlight (AM1.5G) offers 2.5 mA/cm² above the band gap of 2.89 eV, of which a film 500 nm thick on a mirror, with no reflection at its front, absorbs 2.0 by direct transitions. With only the radiative loss of a perfect absorber with that gap, a film's efficiency would be 4.7%. That is as uncertain as the absorption near the edge.", "The shift exceeds the gap that it corrects, so the strength of the absorption near the edge is uncertain. Where that absorption is strong, the index is uncertain too, even at long wavelengths. In a magnet one shift for all transitions is crude, and those within an ion's own shell, which colour many such crystals, are missing.", "The remaining notes are on the crystal's structure and ground state.", "The crystal's relaxation moved far from the starting structure.", "The crystal has moments on Cu, which has no U, and in our tests on such compounds the gap in r²SCAN+U was typically a third of HSE06's."]}, "run_times": {"this_property": ["HSE06 single point with band energies (37 atoms, 3×3×3 k-mesh, bands at 7 k-points, spin-polarised): 2.3 min on 32 vCPUs (AMD EPYC).", "r²SCAN+U single point with independent-particle optics (37 atoms, 144 k-points, 36-point k-mesh for the optics, 268 bands, k·p interpolation between the k-points, spin-polarised): 5.4 min on 16 vCPUs (AMD EPYC).", "r²SCAN+U single point with independent-particle optics (37 atoms, 144 k-points, 1 k-point for the optics, 66 empty bands, spin-polarised): 8.3 min on 16 vCPUs (Intel Xeon).", "Together these used 4.9 vCPU-hours."]}}